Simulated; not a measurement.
{"material": "amorphous SiO₂/largely crystalline HfO₂ with an oxide layer of 75% Mg and 25% Sr", "family": "dipole layers between amorphous silica and largely crystalline hafnia", "design": {"dopant": "Sr", "codopant": "Mg", "share": 75}, "added_cations_1e14_per_cm2": {"Mg": 5.44, "Sr": 1.81}, "method": "Learned potentials made this structure. NEP89 quenched the two films, and PET-MAD relaxed them, and then, with every mass set to 25 u, melted the middle of the stack at 5000 K, held it at 3200 K for 4.5 ps, cooled it to 1400 K in 9 ps and then to 100 K, and relaxed it. r²SCAN in our DFT code at 500 eV (PAW, Γ point, dipole correction) then relaxed it for up to 12 steps, towards 0.12 eV/Å. Atoms tagged 0 stayed where the potentials put them, and those tagged 2 moved as one body. The undoped stacks' and crystalline oxides' values were calculated beforehand in our DFT code, with the same PAW files. A threshold shift is the vacuum step of a blank, which is the same stack with a layer of HfO₂, less this stack's.", "check_against_measurements": {"summary": "This method missed its check against measured shifts twice. At first, against the stack with no layer, only three of La, Al, Y, Mg and Sc had the right sign, where four were asked. The blank was brought in after that, and Ti, Ta, Sr and three lanthanides were tried, the last with Y standing in for them in the melt. Differences between layers were then 0.32 V off (root mean square), where 0.25 was allowed and predicting no change gives 0.44. Against the blank, ten of the 11 shifts were too negative, and two of the three measured as positive weren't reproduced. The most negative shift was about twice the largest reported for it, and for the four new elements with negative measured shifts, differences were no better than predicting none. So the check supports a large change's direction, and not its size. Most measured doses are unknown, and two values are inferred from abstracts. The other elements, and the gap, thickness and energy, are unchecked.", "properties": {"threshold shift": {"bar": "missed, with differences between layers 0.32 V off, where 0.25 was allowed and predicting no change gives 0.44, and two of three measured positive shifts not reproduced", "least_change_taken_as_resolved": "0.75 V"}}}, "limits": "There is no silicon channel, gate metal or fixed charge, and the layer was put at the interface by hand. The potentials have no explicit long-range electrostatics. PET-MAD's energies favour large dipoles more than r²SCAN's do, so it probably exaggerates differences between layers. The slab's free faces can set its gap. The melt's height is fixed by an assumed volume for each oxide, which the added thickness mostly repeats.", "zero_of_the_shifts": "The blank only adds HfO₂ to HfO₂, which should shift nothing, yet its vacuum step lies 0.26 ± 0.05 V from that of the stack with no layer, for an unknown cause. So the zero of these shifts is unsure by about that much, and those from the blank were mostly more negative than the measured ones.", "cells": 128, "threshold_shift_V": {"mean": -0.595, "standard_error": 0.08}, "added_thickness_angstrom": {"mean": 1.719, "standard_error": 0.02}, "slab_gap_r2SCAN_plus_HSE06_opening_eV": {"mean": 4.862, "standard_error": 0.038}, "energy_per_cation_from_crystalline_oxide_eV": {"mean": -0.273, "standard_error": 0.032}, "single_cells_shifts_V": [-0.68, -1.62, -0.46, -2.2, -0.98, -0.01, 0.58, -1.55, -0.22, -1.94, -0.18, -1.6, -1.14, -0.94, -0.16, -0.45, -2.04, -0.42, 0.65, -0.62, -1.86, -0.79, -0.39, -1.05, -1.03, 0.65, -0.53, -1.17, -0.25, -0.16, -0.29, -2.17, -0.66, -0.42, 1.15, -0.72, 0.12, 1.13, -1.23, 0.12, 0.71, -0.67, -0.04, -0.83, -0.01, -0.46, 0.11, -1.36, -0.9, 0.07, 0.54, -1.13, -1.31, 0.03, -0.67, -1.9, -0.84, -0.48, 0.31, -0.86, 0.37, -0.46, -2.29, -2.46, -0.47, 0.6, -1.12, -2.39, -1.4, -1.09, -0.45, 0.08, -1.35, 0.85, 0.17, -0.21, 0.17, -0.83, -1.0, -1.22, 0.09, 0.27, -1.42, -1.47, -0.77, 0.11, -1.32, 0.83, -2.11, -0.5, 0.83, 0.2, -0.99, -0.82, -3.04, 0.5, 0.27, 0.87, -0.84, -2.34, -2.37, -0.49, -0.91, -0.12, -0.55, -0.52, 0.98, 0.02, -0.59, -0.88, 0.1, -0.54, -0.37, -2.76, 1.1, 0.4, -0.27, -0.43, -0.82, -2.75, -0.0, -0.8, 0.87, -0.69, -0.56, -1.37, 0.03, -0.55], "report": "Means over 128 cells, each ± its standard error. Of its oxygens, 56% also bind Si and 57% Hf. Its depths have a standard deviation of 2.1 Å.\nSr: effective coordination number 5.3, with Sr–O bonds of 2.55 Å. Of its oxygens, 61% also bind Si and 52% Hf. Its depths have a standard deviation of 1.8 Å.\nAgainst the stack with no layer, Si–O–Si bridges change by −3.0 ± 0.2 a cell, and oxygens on just one Si by +6.2 ± 0.3. Against the blank, whose HfO₂ itself opens about two bridges, they change by −1.0 ± 0.2 and +2.1 ± 0.3.\nThickness added to the stack with no layer: +1.72 ± 0.02 Å. The melt was held 1.78 Å taller, by an assumed 24.6 Å³ for each added cation with its oxygen, so this thickness mostly repeats an input.\nGap of the whole slab: 4.86 ± 0.04 eV, against 5.09 in the blank. It is r²SCAN's mean of 3.84 eV, plus the 1.02 eV that HSE06 adds in 4 of the cells.\nIn r²SCAN the highest filled state lies 95% on O, with 27% in the two unmelted outer layers. In r²SCAN the lowest empty state lies 50% on O, 39% on Hf, 7% on Si, with 63% in the two unmelted outer layers. A state's shares are as our DFT code divides it among the atoms, and another division would give other shares.\nEnergy to take in a cation from MgO (space group 225, relaxed in r²SCAN in VASP) and SrO (space group 225, relaxed in r²SCAN in VASP): −0.27 ± 0.03 eV. It includes what the fast quench leaves in the glass.\nr²SCAN's root mean square force on the melted atoms was 0.20 eV/Å before it relaxed them. The largest force left in a cell has a median of 0.10 eV/Å, and is at most 1.45.", "run_times": ["melt and quench of 2 cells with the learned potential PET-MAD, 64 runs (160 atoms): 2,382 to 5,599 s each on 4 vCPUs (AMD EPYC, Intel Xeon).", "r²SCAN relaxation in our DFT code, 128 runs (160 atoms): 110 to 929 s each on 16 vCPUs (AMD EPYC, Intel Xeon).", "HSE06 single point in our DFT code, 4 runs (160 atoms): 426 to 671 s each on 16 vCPUs (AMD EPYC)."]}